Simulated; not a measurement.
{"formula": "Al2O3", "space_group": "P2/c", "property": "orbital make-up of the electronic states", "method": {"name": "r²SCAN, with Löwdin's projections of the states", "program": "our DFT code", "known_error": "In our tests on 61 crystals, our DFT code and VASP agreed within 0.05 eV on a centre and 1 point on a share nine times in ten, but another choice of orbitals often changes a share by 10 to 60% of itself, and typically moves a centre by 0.1 eV, or by 0.3 for an early metal's d and 0.7 for a metal's p."}, "notes": ["Our DFT code projects the states on free atoms' orbitals, made orthogonal by Löwdin's method, and our own script averages over energy, so counts and shares are approximate.", "A shell's centre is the mean energy of the middle 80% of its filled states, over all its element's atoms, and its marks are the means around their 10% and 90% points. Its count includes its share of the bonds, so a formally empty shell has one too.", "What a shell has below the lowest energy that is counted, as in the 2s bands of N, O and F, is left out, so its count can be short.", "Energies are from the valence-band top, and states are counted down to −12 eV. A shell may have gaps between its marks, so its centre is a mean and needn't be a level. Weight in a distant band can pull a mark far out, and the centre too.", "The shares of the highest filled and the lowest empty state are means over any states that are degenerate with them. Those within 0.3 eV can differ, since a flatter band nearby can outweigh that state.", "The remaining notes are on the crystal's structure and ground state.", "The gap in r²SCAN is typically 20 to 30% too narrow, by our tests."], "caution": "Some of these results are doubtful; see the notes after them.", "values": {"filled_shells": {"Al 3p": {"electrons_per_atom": 0.7, "centre_eV": -4.48, "lower_mark_eV": -6.5, "upper_mark_eV": -2.4}, "O 2p": {"electrons_per_atom": 5.2, "centre_eV": -3.37, "lower_mark_eV": -6.3, "upper_mark_eV": -1.1}}, "shares_within_0.3_eV_of_the_valence_band_top_percent": {"O 2p": 98, "Al 3p": 1, "the rest": 2}, "shares_within_0.3_eV_of_the_conduction_band_bottom_percent": {"Al 3p": 6, "O 2p": 3, "the rest": 91}, "shares_of_the_highest_filled_state_percent": {"O 2p": 98, "the rest": 1}, "shares_of_the_lowest_empty_state_percent": {"Al 3p": 2, "O 2p": 1, "the rest": 97}}, "structure": {"cell": {"a": 5.603, "b": 5.603, "c": 24.011, "beta": 102.69}, "sites": [["Al", "2a", 0, 0, 0], ["Al", "2e", 0, 0.2343, 0.25], ["Al", "4g", 0.1242, 0.2421, 0.125], ["Al", "4g", 0.1703, 0.2733, 0.9201], ["Al", "4g", 0.1921, 0.2646, 0.7088], ["Al", "4g", 0.3213, 0.274, 0.579], ["Al", "4g", 0.3486, 0.0104, 0.8299], ["Al", "4g", 0.3484, 0.4821, 0.329], ["Al", "4g", 0.463, 0.2309, 0.4587], ["O", "4g", 0.078, 0.0265, 0.5819], ["O", "4g", 0.084, 0.4866, 0.588], ["O", "4g", 0.1036, 0.2359, 0.3319], ["O", "4g", 0.1154, 0.2633, 0.8374], ["O", "4g", 0.2325, 0.4813, 0.2522], ["O", "4g", 0.2329, 0.0108, 0.7524], ["O", "4g", 0.2426, 0.231, 0.9976], ["O", "4g", 0.2491, 0.2302, 0.5021], ["O", "4g", 0.4164, 0.0331, 0.9126], ["O", "4g", 0.419, 0.4976, 0.9152], ["O", "4g", 0.4226, 0.2634, 0.6652], ["O", "4g", 0.4305, 0.2363, 0.1619]], "relaxed_in": "r²SCAN", "starting_structure": "a calculated one from the Alexandria database"}, "ground_state": {"method": "r²SCAN", "program": "our DFT code", "energy_above_hull_meV_per_atom": 44, "magnetic_order": "none"}, "notes_on_the_results": {"notes": ["The rest of the states lies in shells that aren't named, such as most elements' outer s, or in no orbital, as between the atoms. At the conduction-band bottom it is so large that the named shells are a poor description.", "The remaining notes are on the crystal's structure and ground state.", "The crystal lies 44 meV per atom above another structure of this formula, a measured one (COD 2300448) in space group R-3c."]}, "run_times": {"this_property": ["Our DFT code, r²SCAN single point with density of states (80 atoms, 75 k-points, 300-point k-mesh for the density of states): 7.8 min on 16 vCPUs (Intel Xeon)."]}}